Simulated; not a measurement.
{"formula": "ZnS", "space_group": "P6_3mc", "property": "point defect", "of": {"defect": "O on S's site", "site": ["S", "2b", "1/3", "2/3", 0.4375]}, "method": {"name": "r²SCAN supercell at one k-point, searched from several starting structures in PBEsol, corrected for its size, and set against HSE06's band edges, with the energies of the states that are stable or nearly so from a larger supercell of 112 atoms", "program": "VASP 6.6.1, with our DFT code for the band edges and the permittivity, and pydefect 0.10.1 for the correction", "known_error": "This sort of defect wasn't checked systematically, but donors' levels deeper than 0.1 eV were 0.4 eV from measured ones on average, and anion vacancies' 0.6 eV; formation energies were 0.5 eV off for Schottky and Frenkel pairs, nearly all in halides, and a like calculation of neutral oxygen vacancies was 0.8 eV off; those tests had no larger supercell."}, "notes": ["O₂ is taken as no richer than at 1000 K and 1 bar, and all else is at 0 K.", "An electron that might trap itself beside it wasn't sought. Only the nearest neighbours are listed, so longer bonds may be left out. An element's sites are numbered in the order in which the structure lists them. HSE06 often makes so wide a gap too narrow, by a few tenths of an eV or, in the widest, by over 2 eV, so levels may lie further from one edge or both than is given, and one just inside the true gap may be missed. The edges' error also passes into the formation energies of charged states, and of those with a shallow or localised carrier.", "The remaining notes are on the crystal's structure and ground state.", "The gap in r²SCAN is typically 20 to 30% too narrow, by our tests."], "caution": "Some of these results are doubtful; see the notes after them.", "structure": {"cell": {"a": 3.809, "c": 12.466}, "sites": [["Zn", "2a", 0, 0, 0], ["Zn", "2b", "1/3", "2/3", 0.2499], ["S", "2a", 0, 0, 0.1871], ["S", "2b", "1/3", "2/3", 0.4375]], "relaxed_in": "r²SCAN", "starting_structure": "a measured one from the Crystallography Open Database"}, "values": {"host_band_gap_eV": 3.4, "stable_charges": [0], "transition_levels": [], "formation_energy_with_fermi_level_at_valence_band_top_eV": {"0": 0.61, "-1": 4.14, "-2": 7.86}, "formation_energy_with_fermi_level_in_mid_gap_eV": 0.61, "growth_for_these_energies": {"favours_the_defect": "most", "chemical_potentials_from_elements_at_0_K_eV": {"O": -3.27, "S": -1.96}, "in_equilibrium_with": ["solid ZnO from the Materials Project"]}}, "ground_state": {"method": "r²SCAN", "program": "our DFT code", "energy_above_hull_meV_per_atom": 0, "magnetic_order": "none"}, "notes_on_the_results": {"notes": ["Charges from +2 to −2 were calculated, in a supercell of 56 atoms whose images lie 10.1 Å apart. There, at one mean-value k-point, away from Γ, VASP relaxed 42 defect structures with PBEsol, and then, with r²SCAN, the best at each charge that the defect held. A relaxation stops, often at its first step in the second functional, once it is predicted to gain under 4 meV more in the first or 8 meV in the second, and that gain is counted. One that runs out of steps may have up to 50 meV left. The size correction (after Kumagai and Oba) uses a static permittivity of 8.4 to 8.6 by axis. Each of two sites of S had its own search through the charges. The numbers here are for the site S2, on which the defect costs least in r²SCAN, to within 0.1 eV, in mid-gap.", "Aligned by the mean electrostatic potential, HSE06's valence-band top lies 0.46 eV below r²SCAN's, and its conduction-band bottom 0.19 eV above r²SCAN's, whose gap is 2.75 eV with the supercell's settings. Unless it is said below, a deep level stays put while those edges move, so its depth changes by that edge's shift.", "With r²SCAN, VASP also relaxed the states that are stable or nearly so in a larger supercell, of 112 atoms whose images lie 13.2 Å apart, and corrected them likewise. That changed their energies by −0.02 eV at 0 and −0.08 eV at −1. The results include those changes, while the structures and any other state's energy are the first cell's. Counting from the valence-band top, the first cell alone gave no level in the gap.", "The defect is neutral at every Fermi level, with no level in the gap. No negative state was found to be stable in the gap (though the crossing (0/−1) lies only 0.13 eV inside the conduction band).", "At a charge of 0, it has 4 Zn at 2.07 Å, where S had 4 Zn at 2.33 Å.", "At a charge of −2 it or the atoms near it can rearrange, but the best such structure that was found misses being stable by 0.44 eV where it comes nearest: it has 3 Zn at 1.89 to 1.96 Å, where S had 4 Zn at 2.33 Å (of which 1 Zn is now 3.23 Å away), and lies 1.1 Å off the site, and one Zn atom has moved 1.1 Å towards the defect's site.", "The levels on the other site are only for information, and are from r²SCAN's energies in the first supercell, counted from HSE06's valence-band top. On S1 it costs 0.02 eV more in mid-gap, and has no level in the gap.", "With the Fermi level at the valence-band top, the formation energy is 1.69 eV at a charge of +2. By these runs that charge is never stable, and in a larger cell the defect may not keep it.", "Another form of this crystal is 1 meV per atom lower, so this one may be unstable to a distortion that this supercell can't hold."]}, "run_times": {"this_property": ["Our DFT code, r²SCAN single point (8 atoms, 72 k-points): 7 s on 4 vCPUs (AMD EPYC).", "Our DFT code, HSE06 single point (8 atoms, 72 k-points): 16 s on 16 vCPUs (AMD EPYC).", "Our DFT code, r²SCAN single point with band energies (8 atoms, 192 k-points, bands at 4 k-points): 6 s on 4 vCPUs (AMD EPYC).", "Our DFT code, r²SCAN DFPT Γ-point phonons, permittivity and Born charges with their ground state (8 atoms, 147 k-points, further k-points of its own for the field's response): 23 s on 16 vCPUs (AMD EPYC).", "pydefect, finite-size charge corrections, 44 runs: 2 to 3 s each on 4 vCPUs (AMD EPYC), summing to 96 s.", "Its runs, timed or not, include those on the perfect crystal, and any on an element, but not those behind its hull of competing phases."]}}